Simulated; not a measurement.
{"material": "amorphous SiO₂/largely crystalline HfO₂ with an oxide layer of 75% Sc and 25% Nb", "family": "dipole layers between amorphous silica and largely crystalline hafnia", "design": {"dopant": "Sc", "codopant": "Nb", "share": 25}, "added_cations_1e14_per_cm2": {"Nb": 1.81, "Sc": 5.44}, "method": "Learned potentials made this structure. NEP89 quenched the two films, and PET-MAD relaxed them, and then, with every mass set to 25 u, melted the middle of the stack at 5000 K, held it at 3200 K for 4.5 ps, cooled it to 1400 K in 9 ps and then to 100 K, and relaxed it. r²SCAN at 500 eV (PAW, Γ point, dipole correction) then relaxed it for up to 12 steps, towards 0.12 eV/Å. Atoms tagged 0 stayed where the potentials put them, and those tagged 2 moved as one body. The undoped stacks' and crystalline oxides' values were calculated beforehand in the DFT code, with the same PAW files. A threshold shift is the vacuum step of a blank, which is the same stack with a layer of HfO₂, less this stack's.", "check_against_measurements": "This method missed its check: for six elements, differences between mean shifts were 0.32 V off, where 0.25 was allowed and predicting no change gives 0.44. That supports a large change's direction, and not its size. The other quantities are unchecked. No measured shift was compared for Nb. Measured with Sc alone, in other stacks: −0.05 V for a whole film of its oxide, with fixed charge taken out (Adachi et al., ECS Transactions 11(4), 157, 2007).", "limits": "There is no silicon channel, gate metal or fixed charge, and the layer was put at the interface by hand. The potentials have no explicit long-range electrostatics. PET-MAD's energies favour large dipoles more than r²SCAN's do, so it probably exaggerates differences between layers. The slab's free faces can set its gap. The melt's height is fixed by an assumed volume for each oxide, which the added thickness mostly repeats.", "note": "This is one small glass. Its step scatters from glass to glass by 0.6 to 1.2 V, depending on the layer, so only the mean of many is a prediction. A state's shares are as the DFT code divides it among the atoms, and another division would give other shares.", "zero_of_the_shifts": "The blank only adds HfO₂ to HfO₂, which should shift nothing, yet its vacuum step lies 0.26 ± 0.05 V from that of the stack with no layer, for an unknown cause. So the zero of these shifts is unsure by about that much, and those from the blank were mostly more negative than the measured ones. This layer's mean shift is negative from the blank and positive from the stack with no layer, so the calculation doesn't show which way it moves a threshold.", "threshold_shift_of_all_cells_V": {"mean": -0.209, "standard_error": 0.058, "cells": 128, "mean_from_the_stack_with_no_layer": 0.055}, "r2SCAN": {"vacuum_step_hafnia_less_silica_eV": -1.318, "slab_gap_eV": 3.455, "highest_filled_state_shares": {"O": 0.95, "Si": 0.0, "Hf": 0.05, "Sc": 0.0, "Nb": 0.0}, "lowest_empty_state_shares": {"O": 0.32, "Si": 0.0, "Hf": 0.08, "Sc": 0.03, "Nb": 0.58}, "threshold_shift_V": -0.357, "largest_force_left_eV_per_angstrom": 0.117, "dopants": {"Nb": {"effective_coordination_number": 4.92, "oxygen_bond_angstrom": 1.972, "share_of_its_oxygens_on_Si": 0.0, "share_of_its_oxygens_on_Hf": 1.0}, "Sc": {"effective_coordination_number": 4.83, "oxygen_bond_angstrom": 2.077, "share_of_its_oxygens_on_Si": 0.32, "share_of_its_oxygens_on_Hf": 0.68}}, "Si_O_Si_bridges": 43, "oxygens_on_one_Si": 10, "O_O_bonds": 0}, "structure_from_the_learned_potentials": {"cell_angstrom": [10.5, 10.5, 29.0], "elements": "O O O Si O O O Si Si Si O O O O Si O O O O O O O O O O Si Si O O O Si Si O Si O O Si O O O Si Si Si O Si O O Si O O O O O O O O Si O Si O O Si Si O Si O Si Si O Si O O O Hf O O Hf O O Hf O O O Hf O O Hf Hf Hf O O Hf Hf O O O Hf Hf O O O O O O O Hf O Hf Hf Hf O O O O O O O Hf O O Hf O O Hf O Hf O O O Hf Hf O Hf O O O O O O O O Hf Hf O O Sc Sc Nb O O O O O O O O Sc Sc O Sc Sc O O O Nb O", "tags": "1001110110101101100000101001101011100010000010100111001000101100001101112212211111121222211122112122221221111212122211112211211111112121122221211111111111111111111111", "positions_angstrom": [[7.822, 2.302, 12.518], [8.244, 7.063, 5.095], [1.873, 1.411, 6.914], [1.62, 3.617, 11.321], [1.43, 5.221, 11.819], [2.747, 6.212, 9.888], [1.326, 9.439, 7.183], [7.42, 6.363, 11.018], [9.75, 2.569, 9.578], [7.905, 9.722, 8.39], [8.81, 1.312, 16.953], [9.821, 8.393, 6.373], [8.731, 6.565, 11.919], [0.343, 2.804, 10.75], [4.308, 3.884, 6.304], [1.984, 10.155, 12.022], [5.142, 3.627, 10.342], [9.495, 9.501, 8.72], [7.973, 9.884, 5.18], [5.726, 4.216, 5.58], [7.394, 2.097, 5.447], [3.8, 10.243, 7.408], [10.422, 8.575, 12.965], [7.485, 3.846, 7.497], [7.594, 5.986, 9.419], [7.238, 3.66, 5.884], [0.405, 1.994, 6.664], [9.867, 0.492, 12.432], [6.602, 5.184, 11.797], [1.698, 5.361, 7.65], [6.261, 9.345, 11.004], [2.68, 9.256, 8.031], [2.58, 3.708, 10.008], [3.035, 9.248, 11.187], [5.171, 3.232, 12.986], [7.784, 0.582, 7.51], [1.443, 4.853, 6.12], [3.001, 4.612, 5.609], [8.754, 1.425, 10.21], [8.394, 4.509, 5.105], [8.338, 4.94, 8.355], [3.43, 1.327, 7.304], [1.965, 6.646, 8.589], [0.536, 7.417, 8.646], [8.478, 1.038, 11.782], [4.382, 4.26, 7.907], [9.174, 4.062, 9.407], [0.031, 8.687, 7.776], [7.431, 8.528, 7.352], [2.555, 9.487, 9.648], [7.156, 10.41, 11.962], [4.659, 9.663, 11.261], [0.649, 3.451, 6.027], [0.347, 5.81, 5.316], [6.808, 9.761, 9.548], [4.195, 2.248, 6.216], [9.213, 5.822, 5.632], [9.158, 5.789, 7.258], [5.239, 4.328, 11.803], [9.852, 1.128, 5.783], [2.833, 7.752, 11.85], [7.304, 1.198, 16.365], [8.248, 0.815, 5.956], [3.086, 7.684, 7.971], [8.273, 8.459, 5.937], [10.147, 2.132, 8.059], [2.725, 6.175, 11.483], [3.971, 3.424, 9.254], [3.798, 1.894, 8.776], [0.615, 10.019, 12.93], [4.547, 9.948, 17.027], [6.539, 7.764, 11.179], [9.143, 1.045, 21.629], [5.22, 9.882, 22.33], [5.939, 2.435, 19.759], [3.946, 2.739, 23.527], [5.419, 6.202, 22.017], [4.78, 9.575, 19.968], [9.45, 7.983, 21.049], [10.247, 3.982, 18.742], [7.156, 1.712, 14.859], [7.889, 7.924, 17.853], [2.155, 2.091, 15.556], [2.839, 7.765, 23.274], [1.825, 9.632, 19.91], [1.051, 4.415, 21.834], [5.313, 2.669, 21.987], [7.773, 1.002, 23.165], [0.382, 6.411, 21.817], [3.233, 1.582, 18.561], [7.217, 0.138, 18.985], [0.229, 1.313, 15.785], [2.599, 4.418, 23.137], [3.4, 9.72, 23.722], [8.725, 3.49, 21.335], [9.928, 5.558, 20.017], [10.481, 2.613, 22.094], [8.8, 9.7, 17.786], [6.019, 8.151, 22.819], [6.868, 5.99, 23.514], [3.806, 4.322, 21.492], [6.334, 4.388, 21.61], [8.295, 3.188, 18.695], [8.733, 9.523, 23.128], [1.145, 8.36, 22.364], [3.614, 6.474, 16.352], [0.0, 8.253, 17.9], [1.356, 0.816, 18.918], [7.971, 1.703, 19.955], [7.994, 7.624, 22.689], [6.923, 4.286, 16.198], [9.142, 2.672, 23.647], [9.222, 5.537, 17.425], [1.468, 2.748, 23.699], [1.57, 6.174, 23.578], [1.123, 0.756, 22.159], [4.74, 6.332, 20.012], [8.385, 6.68, 19.358], [1.218, 10.412, 14.419], [4.28, 4.226, 18.1], [10.231, 9.852, 21.566], [3.873, 7.792, 21.616], [7.174, 10.088, 16.424], [3.214, 5.181, 19.658], [6.157, 0.059, 23.905], [6.253, 3.794, 18.151], [1.661, 4.552, 18.398], [0.399, 2.445, 20.02], [6.941, 5.624, 18.426], [3.229, 8.206, 19.762], [9.221, 7.182, 13.771], [3.097, 6.943, 18.166], [7.905, 4.316, 23.012], [1.548, 10.406, 17.084], [6.436, 0.941, 21.6], [1.991, 6.599, 20.481], [0.627, 2.383, 17.537], [6.667, 2.755, 23.495], [9.298, 6.048, 23.025], [3.823, 0.943, 21.651], [4.024, 6.03, 23.536], [5.068, 0.526, 18.615], [2.699, 1.138, 23.298], [9.873, 2.636, 14.666], [0.131, 7.15, 15.25], [2.614, 3.23, 17.185], [5.785, 1.171, 13.497], [0.766, 8.558, 16.273], [4.011, 5.386, 12.093], [9.806, 9.782, 15.945], [7.217, 6.89, 20.973], [6.111, 1.883, 17.237], [4.354, 1.608, 14.728], [8.598, 5.372, 14.663], [9.81, 0.029, 19.456], [5.056, 9.788, 14.27], [5.951, 8.772, 15.655], [8.204, 3.388, 14.209], [2.681, 8.146, 15.715], [3.325, 0.042, 15.44], [3.29, 3.184, 14.158], [7.723, 7.675, 15.03], [3.099, 4.678, 15.627], [5.536, 6.809, 16.173], [7.726, 6.003, 16.351], [2.243, 2.854, 12.564]]}, "structure_after_r2SCAN": {"cell_angstrom": [10.5, 10.5, 29.0], "elements": "O O O Si O O O Si Si Si O O O O Si O O O O O O O O O O Si Si O O O Si Si O Si O O Si O O O Si Si Si O Si O O Si O O O O O O O O Si O Si O O Si Si O Si O Si Si O Si O O O Hf O O Hf O O Hf O O O Hf O O Hf Hf Hf O O Hf Hf O O O Hf Hf O O O O O O O Hf O Hf Hf Hf O O O O O O O Hf O O Hf O O Hf O Hf O O O Hf Hf O Hf O O O O O O O O Hf Hf O O Sc Sc Nb O O O O O O O O Sc Sc O Sc Sc O O O Nb O", "tags": "1001110110101101100000101001101011100010000010100111001000101100001101112212211111121222211122112122221221111212122211112211211111112121122221211111111111111111111111", "positions_angstrom": [[7.887, 2.322, 12.474], [8.244, 7.063, 5.095], [1.873, 1.411, 6.914], [1.676, 3.608, 11.313], [1.497, 5.199, 11.867], [2.72, 6.231, 9.902], [1.326, 9.439, 7.183], [7.488, 6.371, 11.0], [9.778, 2.58, 9.576], [7.905, 9.722, 8.39], [8.945, 1.29, 16.891], [9.821, 8.393, 6.373], [8.835, 6.543, 11.848], [0.383, 2.832, 10.73], [4.308, 3.884, 6.304], [2.057, 10.181, 11.983], [5.193, 3.636, 10.313], [9.495, 9.501, 8.72], [7.973, 9.884, 5.18], [5.726, 4.216, 5.58], [7.394, 2.097, 5.447], [3.8, 10.243, 7.408], [10.495, 8.587, 12.858], [7.485, 3.846, 7.497], [7.598, 5.998, 9.4], [7.238, 3.66, 5.884], [0.405, 1.994, 6.664], [9.937, 0.515, 12.428], [6.671, 5.198, 11.788], [1.698, 5.361, 7.65], [6.317, 9.348, 11.017], [2.68, 9.256, 8.031], [2.621, 3.743, 9.998], [3.091, 9.24, 11.176], [5.252, 3.243, 12.944], [7.784, 0.582, 7.51], [1.443, 4.853, 6.12], [3.001, 4.612, 5.609], [8.81, 1.412, 10.198], [8.394, 4.509, 5.105], [8.338, 4.94, 8.355], [3.43, 1.327, 7.304], [1.965, 6.646, 8.589], [0.536, 7.417, 8.646], [8.547, 1.046, 11.77], [4.382, 4.26, 7.907], [9.173, 4.063, 9.408], [0.031, 8.687, 7.776], [7.431, 8.528, 7.352], [2.588, 9.477, 9.647], [7.235, 10.412, 11.951], [4.713, 9.64, 11.252], [0.649, 3.451, 6.027], [0.347, 5.81, 5.316], [6.819, 9.766, 9.55], [4.195, 2.248, 6.216], [9.213, 5.822, 5.632], [9.158, 5.789, 7.258], [5.31, 4.341, 11.77], [9.852, 1.128, 5.783], [2.885, 7.754, 11.866], [7.439, 1.18, 16.297], [8.248, 0.815, 5.956], [3.086, 7.684, 7.971], [8.273, 8.459, 5.937], [10.147, 2.132, 8.059], [2.765, 6.175, 11.492], [4.001, 3.42, 9.251], [3.798, 1.894, 8.776], [0.69, 10.027, 12.879], [4.678, 9.955, 16.967], [6.633, 7.779, 11.207], [9.223, 1.042, 21.498], [5.299, 9.879, 22.198], [6.04, 2.441, 19.633], [4.025, 2.736, 23.396], [5.498, 6.199, 21.886], [4.934, 9.558, 19.881], [9.532, 7.976, 20.905], [10.346, 3.987, 18.578], [7.297, 1.714, 14.801], [8.007, 7.894, 17.706], [2.258, 2.084, 15.452], [2.919, 7.762, 23.142], [2.014, 9.642, 19.764], [1.131, 4.412, 21.703], [5.392, 2.666, 21.856], [7.852, 0.999, 23.034], [0.461, 6.408, 21.686], [3.354, 1.604, 18.463], [7.348, 0.141, 18.886], [0.331, 1.322, 15.691], [2.678, 4.415, 23.005], [3.48, 9.716, 23.591], [8.776, 3.462, 21.2], [10.006, 5.524, 19.903], [10.56, 2.61, 21.963], [8.93, 9.676, 17.692], [6.098, 8.147, 22.688], [6.947, 5.987, 23.383], [3.885, 4.319, 21.36], [6.413, 4.385, 21.479], [8.385, 3.199, 18.553], [8.813, 9.52, 22.996], [1.224, 8.357, 22.233], [3.729, 6.471, 16.221], [0.134, 8.238, 17.786], [1.489, 0.816, 18.818], [8.078, 1.74, 19.839], [8.074, 7.621, 22.557], [7.028, 4.296, 16.065], [9.221, 2.669, 23.515], [9.341, 5.54, 17.314], [1.548, 2.745, 23.568], [1.649, 6.17, 23.447], [1.203, 0.753, 22.027], [4.826, 6.345, 19.866], [8.492, 6.67, 19.252], [1.311, 10.383, 14.363], [4.39, 4.231, 17.972], [10.31, 9.849, 21.434], [3.952, 7.789, 21.484], [7.315, 10.073, 16.324], [3.305, 5.178, 19.534], [6.236, 0.056, 23.774], [6.359, 3.798, 18.005], [1.763, 4.55, 18.284], [0.443, 2.443, 19.89], [7.046, 5.622, 18.304], [3.385, 8.186, 19.617], [9.347, 7.166, 13.698], [3.192, 6.918, 18.025], [7.985, 4.313, 22.881], [1.679, 10.416, 16.979], [6.516, 0.938, 21.469], [2.09, 6.602, 20.352], [0.747, 2.388, 17.424], [6.746, 2.752, 23.364], [9.377, 6.045, 22.893], [3.902, 0.94, 21.52], [4.104, 6.027, 23.405], [5.196, 0.539, 18.555], [2.778, 1.135, 23.166], [9.971, 2.664, 14.604], [0.302, 7.16, 15.127], [2.733, 3.229, 17.082], [5.898, 1.203, 13.466], [0.906, 8.574, 16.165], [4.081, 5.4, 12.051], [9.915, 9.772, 15.852], [7.308, 6.867, 20.851], [6.234, 1.864, 17.144], [4.492, 1.638, 14.723], [8.753, 5.38, 14.597], [9.966, -0.022, 19.355], [5.191, 9.824, 14.202], [6.064, 8.777, 15.572], [8.297, 3.418, 14.165], [2.837, 8.18, 15.61], [3.45, 0.061, 15.39], [3.388, 3.176, 14.088], [7.85, 7.674, 14.933], [3.207, 4.677, 15.515], [5.651, 6.809, 16.074], [7.829, 6.032, 16.26], [2.328, 2.796, 12.504]]}, "run_times": ["melt and quench of 2 cells with the learned potential PET-MAD, 64 runs (166 atoms): 2,977 to 4,756 s each on 4 vCPUs (AMD EPYC, Intel Xeon).", "r²SCAN relaxation, 128 runs (166 atoms): 106 to 1,069 s each on 16 vCPUs (AMD EPYC, Intel Xeon).", "HSE06 single point, 4 runs (166 atoms): 467 to 502 s each on 16 vCPUs (AMD EPYC)."]}